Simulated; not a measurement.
{"formula": "Ba3MgGa3", "space_group": "P6_3/mmc", "property": "relaxed structure and formation energy", "method": {"name": "r²SCAN", "program": "dft", "known_error": "On alloys and other crystals with few anions or none in our tests, it missed measured formation enthalpies by 0.05 eV per atom and volumes by 1.5% on average. Its competing phases and elements may have used any of our builds. Put on one zero, their energies agreed within 0.13 meV per atom in nine of ten, but about one magnetic run in fifty ended in another state."}, "notes": ["A learned potential took the relaxation's first steps, and DFT finished it. No distortion of lower symmetry was looked for, except any that an order of spins or orbitals brings, so the crystal may be unstable against one.", "The hull is built from a list of measured and predicted phases of these elements, in the same method. Most of those were relaxed by a learned potential and then loosely by DFT, which in a few left the potential's cell as it was.", "The states at the Fermi level are averaged over about 0.1 eV.", "A label such as Ba1 counts that element's sites, in the structure's order.", "The formation energy is relative to bcc Ba, hcp Mg and α-Ga.", "Our list of phases has no other structure of this formula, so none was compared."], "caution": "Some of these results are doubtful; see the notes after them.", "values": {"formation_energy_eV_per_atom": -0.353, "energy_above_hull_meV_per_atom": 85, "cohesive_energy_eV_per_atom": 2.69, "band_gap_eV": 0.0, "states_at_fermi_level_per_eV_per_atom": 0.44, "unenhanced_sommerfeld_coefficient_mJ_per_K2_per_mol_of_atoms": 1.04, "density_g_per_cm3": 4.53, "volume_Å3_per_atom": 33.77, "magnetic_order": "ferromagnetic", "kind_of_order_is_decided_in_this_method": true, "net_moment_μB_per_formula_unit": 0.54, "dimensions_of_bonding": 3, "is_polar": false, "nearest_neighbours_Å": {"Ga–Ga": 2.42, "Ba–Ga": 3.32, "Mg–Ga": 3.73}, "neighbours": {"Ba1": "3 Ga at 3.34 Å, 2 Mg at 4.08 Å and 6 Ba at 4.12 Å", "Ba2": "4 Ga (1 at 3.32 and 3 at 3.34 Å), 3 Mg at 3.73 Å and 3 Ba at 4.12 Å", "Mg": "6 Ga at 3.73 Å and 8 Ba (6 at 3.73 and 2 at 4.08 Å)", "Ga1": "2 Ga at 2.42 Å (180° apart) and 3 Ba at 3.34 Å", "Ga2": "1 Ga at 2.42 Å and 4 Ba (1 at 3.32 and 3 at 3.34 Å)"}, "lowest_mixture_of_other_formulas": [{"formula": "BaMgGa", "space_group": "P4/nmm", "share_of_atoms": 0.429, "formation_energy_eV_per_atom": -0.372, "structure_is_from": "OQMD"}, {"formula": "Ba8Ga7", "space_group": "P2_13", "share_of_atoms": 0.33, "formation_energy_eV_per_atom": -0.468, "structure_is_from": "the Materials Project"}, {"formula": "Ba5Ga6", "space_group": "P6_3/mcm", "share_of_atoms": 0.242, "formation_energy_eV_per_atom": -0.515, "structure_is_from": "the Materials Project"}], "energy_above_that_mixture_meV_per_atom": 85}, "structure": {"cell": {"a": 5.782, "c": 16.329}, "sites": [["Ba", "2b", 0, 0, 0.25], ["Ba", "4f", "1/3", "2/3", 0.602], ["Mg", "2a", 0, 0, 0], ["Ga", "2c", "1/3", "2/3", 0.25], ["Ga", "4f", "1/3", "2/3", 0.1016]], "relaxed_in": "r²SCAN", "before_relaxation": {"source": "a calculated one from the Alexandria database", "space_group": "Cmcm", "cell": {"a": 4.941, "b": 12.579, "c": 15.102}, "sites": [["Ba", "4c", 0, 0.025, 0.25], ["Ba", "8f", 0, 0.264, 0.606], ["Mg", "4a", 0, 0, 0], ["Ga", "4c", 0, 0.3295, 0.25], ["Ga", "8f", 0, 0.4394, 0.0879]]}}, "notes_on_the_results": {"notes": ["The crystal's relaxation moved far from the starting structure.", "The crystal's relaxation began in space group Cmcm with 14 atoms in the primitive cell, and ended within 0.03 Å of the higher symmetry of space group P6_3/mmc.", "DFT often gives a metal weak moments that the real one lacks, so this one's may not be real."]}, "run_times": {"relaxation_and_ground_state": ["The learned potential PET-MAD, first guess at the structure, which DFT may not use (14 atoms): 12 s on 4 vCPUs (AMD EPYC).", "r²SCAN single point, 2 runs (14 atoms): 23 s (72 k-points, light settings) and 50 s (24 k-points, spin-polarised) on 4 vCPUs (Intel Xeon).", "r²SCAN single point, 6 runs (spin-polarised, light settings): from 9 s (14 atoms, 72 k-points) to 37 s (28 atoms, 36 k-points) on 16 vCPUs, summing to 2.1 min.", "r²SCAN relaxation, 5 runs (14 atoms): from 9 s (225 k-points, 2 steps) to 1.8 min (96 k-points, spin-polarised, 17 steps) on 16 vCPUs, summing to 3.8 min.", "r²SCAN single point with band energies (14 atoms, 225 k-points, bands at 111 k-points, spin-polarised): 40 s on 16 vCPUs (AMD EPYC).", "Together these used 1.8 vCPU-hours."]}}